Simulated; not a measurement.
{"film": "amorphous In–Ga–Zn oxide (In:Ga:Zn = 2:1:3)", "defect": "one added F", "series": "Added F atoms in amorphous In–Ga–Zn oxide (In:Ga:Zn = 2:1:3), from site to site", "method": "Plane-wave PAW DFT in our DFT code, at the one k-point (¼, ¼, ¼) and at the film's own fixed lattice. r²SCAN found the structures, with the middle of a smooth cutoff at 330 eV in the searches and then at 540 eV. HSE06, DD-PBE0 and HISS are single points at those structures, at 510 eV. DD-PBE0 has 1/ε∞ = 0.26 of exact exchange, by the film's calculated ε∞, and HISS is a double range-separated hybrid. An even number of electrons was relaxed without spin, and then tested for a lower magnetic state in r²SCAN, but not in the hybrids. \"HSE06, relaxed\" is no single point, but has each structure converged again in HSE06. At each charge DFT relaxed starting structures about the site. Where a first round of those gave a form of the wanted sort, with an even number of electrons, a learned potential proposed more. The lowest form of that sort was taken, which needn't be the lowest in the cell. Where hops were searched, it then settled, step by step, into any lower minimum that it reaches with its charge kept, either over less than 0.2 eV or, if that minimum is no hop away, by a way no higher than its lowest hop. The film wasn't annealed about it. Only the ion F⁻ was searched, between the film's atoms or in the place of an O that it pushes out. The first starts lay within about 3.5 Å of the chosen O, and were followed wherever they relaxed to. A formation energy has the Fermi level at the same method's conduction edge, counts F from ½F₂ at rest, and has Kumagai and Oba's correction for a charge's images. The edges are from a 2×2×2 mesh through Γ. Electrons that spread over more than a quarter of the atoms are the band's, and give no value. Atoms' charges and spins, lengths and harmonic wavenumbers are r²SCAN's, the last with all but the defect's own atoms held. A free energy adds the ideal gases, those atoms' modes and an O₂'s spin states, less the chosen O's three modes for each O of the film that those atoms include or replace, and no other change in the film's vibrations or edges. To see whether the glass itself had relaxed, each of r²SCAN's forms was undone and relaxed, which can miss a gain. A form one hop away wasn't, and may include one. It's the end of a hop that was recorded, and others may end lower. In, Ga and Zn count as bonded to O, F or N within 2.65, 2.35 and 2.5 Å, and to Cl within 0.35 more. Two anions are bonded within 2.1 Å, or 2.3 with Cl. A metal's count of O leaves out an added O₂. Its bond to O is broken or made if it passes that length by 0.15 Å on both sides. Coordinates are in Å from the middle of the defect's anions, or from the O that has most of a lone hole, as are a form's distances to the chosen site and to other forms. The film's change leaves out any atom that is added or taken out, with its bonds.", "film's_making": "The film is modelled by 7 cubic, periodic and stoichiometric cells of 162 atoms, with no surface and no hydrogen of their own. A learned potential cooled each from a melt, at 10 K/ps from 1,900 to 700 K, at no pressure. 3 more of this film's cells were dropped for beginning to crystallise. r²SCAN relaxed the cells to zero pressure, though a cube keeps a shear stress of about 1 GPa, and aged them: it put a vacancy (neutral, and +2) or a proton at each O, or a hydride beside each metal atom, relaxed, undid that and relaxed again, and kept any form that was over 0.04 eV lower with no O–O or metal–metal bond. A wider search can still find lower ones. A sputtered or ALD film isn't made so, and its structure may differ.", "known_errors": "At 30 sites of ten such defects in three compositions, r²SCAN's search was repeated with up to twice the starts and other random shakes. Of their 55 forms, 51 kept their energy within 0.05 eV. The other four differed by 0.3 to 0.5 eV (20 to 35% of r²SCAN's mean gap), two each way, so a search can miss a lower form. In cells four times as large, relaxed again in r²SCAN at the lower cutoff and with no new search, 55 formation energies moved by 0.13 eV, and 39 levels by 0.12 (root mean squares; both about 9% of that gap). Those of charged added O, of two holes and of two trapped electrons moved by up to 0.5. At the same structures, 16 r²SCAN levels differed in VASP by 0.04 eV, and 47 formation energies by 0.08 (root mean squares; 3 and 6% of that gap).", "lab_check": "No energy or level of this defect in an amorphous film was compared with a measurement, so those and their trends with composition are unchecked. In crystals, the enthalpies of making ZnF₂ and GaF₃ from their metals' oxides and F₂, with O₂ given off, were compared with measured ones, at 298 K and with r²SCAN's harmonic modes. HSE06's were 2.5% off (0.05 eV for each F; a root mean square), within our bar of 0.2 eV, r²SCAN's and DD-PBE0's 3%, and HISS's 6%. HSE06's gap of amorphous InGaZnO₄ is 21% under measured ones, and DD-PBE0's and HISS's are 8 to 9% over.", "cell": {"atoms": "In24 Ga12 Zn36 O90", "side_Å": 12.69, "film's_density_g/cm³": 6.06}, "site": "cell 3, site 121, an O that was chosen at random, apart from its cell's others", "cell's_gap_eV": {"r²SCAN": 1.1, "HSE06": 2.27, "DD-PBE0": 3.06, "HISS": 3.16, "HSE06, relaxed": 2.33}, "calculated_static_permittivity_in_the_correction": 14.4, "charges": [{"charge": "−1", "starting_structures": "45", "it_is": "a fluoride ion", "its_anions": [{"atom": "F", "its_metals_(and_how_many_O_each_has)": "In at 2.15 Å (5 O), In at 2.17 Å (4 O), In at 2.62 Å (4 O)", "Bader_charge_e": -0.8}], "from_the_chosen_site_Å": 4.24, "film's_change": {"furthest_move": "O by 0.37 Å"}, "atoms_within_3.5_Å_xyz": "F 0.00 0.00 0.00; In -1.85 -0.98 0.47; In 1.86 0.22 -1.09; In 1.18 -0.23 2.32; O -0.62 -1.20 2.29; O 0.31 0.12 -2.65; O 2.54 -0.49 0.73; Zn -1.17 1.35 -2.14; O -2.59 0.20 -1.20; O -1.29 2.58 -0.63; O -2.37 0.77 1.68; O 0.71 1.85 2.32; O 1.23 -2.33 -1.83; O 2.16 2.28 -0.81; O -0.92 -3.16 0.39; Zn 1.23 3.00 0.82", "its_own_atoms'_wavenumbers_cm⁻¹": [423, 243, 166], "formation_energy_eV": {"r²SCAN": -3.5, "HSE06": -3.42, "DD-PBE0": -3.79, "HISS": -4.08, "HSE06, relaxed": -3.44}, "of_which_the_images'_correction_in_r²SCAN_eV": 0.1, "to_add_for_a_free_energy_eV": {"against": "1 bar of F₂", "100 °C": 0.32, "250 °C": 0.44}}], "note_on_the_runs": "A run of rough relaxations has up to four, with the time of all and the steps of the longest.", "run_times": ["rough r²SCAN relaxations of a search, in our DFT code, 14 runs (162 to 163 atoms): 70 to 1,025 s each on 4 vCPUs (AMD EPYC, Intel Xeon).", "relaxations with a learned potential, and not DFT (163 atoms): 6 s on one shared H100.", "r²SCAN relaxation and single point, in our DFT code, 2 runs (162 to 163 atoms): 152 to 710 s each on 8 vCPUs (AMD EPYC, Intel Xeon).", "single points in HSE06, DD-PBE0, HISS, with the search for lower states, in our DFT code (163 atoms): 3,164 s on 16 vCPUs (Intel Xeon).", "HSE06 relaxation and single point, in our DFT code (163 atoms): 719 s on 16 vCPUs (Intel Xeon).", "r²SCAN force constants by finite differences, in our DFT code, 2 runs (162 to 163 atoms): 158 to 303 s each on 8 vCPUs (AMD EPYC, Intel Xeon).", "the molecule F₂ in each method, with its modes, in our DFT code (2 atoms): 148 s on 8 vCPUs (AMD EPYC).", "single points in HSE06, DD-PBE0, HISS, with the search for lower states, in our DFT code (162 atoms): 67 s on one H100.", "HSE06 relaxation and single point, in our DFT code (162 atoms): 28 s on one H100.", "single points in r²SCAN, HSE06, DD-PBE0, HISS, with the search for lower states, in our DFT code (162 atoms): 111 s on one H100.", "single points in HSE06, with the search for lower states, in our DFT code (162 atoms): 37 s on one H100."]}